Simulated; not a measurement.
{"formula": "KYHg2F8", "space_group": "Pmmm", "property": "electric field gradients and quadrupole couplings", "method": {"name": "r²SCAN", "program": "dft", "known_error": "These runs use's own PAW data, which differ from the ground state's."}, "notes": ["The gradients are for atoms at rest. Vzz is the tensor's principal value of largest size. A coupling is the size of eQVzz/h, for the isotope's tabulated quadrupole moment Q (Stone, IAEA, INDC(NDS)-0833, 2021). A site's number counts its element's sites in the structure's order.", "Spin–orbit coupling is left out, which can move the gradients at and beside Hg. In our tests it moved some heavy elements' by next to nothing, and Bi's in Bi₂Se₃ by over half.", "We haven't compared a gradient at Hg with measurement, so the known error doesn't cover it.", "The remaining notes are on the crystal's structure and ground state.", "The gap of a halide in r²SCAN is typically 25 to 35% too narrow, by our tests.", "With spin–orbit coupling a gap in r²SCAN is usually too narrow, so it needn't be nearer the real one than the gap without."], "caution": "Some of these results are doubtful; see the notes after them.", "values": {"sites": {"K": {"Vzz_1e21_V_per_m2": 1.93, "asymmetry": 0.56, "isotope": "39K", "quadrupole_coupling_size_MHz": 2.81, "highest_NQR_line_MHz": 1.48}, "Y": {"Vzz_1e21_V_per_m2": 5.48, "asymmetry": 0.21}, "Hg": {"Vzz_1e21_V_per_m2": 4.47, "asymmetry": 0.89, "Vzz_axis": "along a", "isotope": "201Hg", "quadrupole_coupling_size_MHz": 41.8, "highest_NQR_line_MHz": 23.5}, "F1": {"Vzz_1e21_V_per_m2": 8.37, "asymmetry": 0.64}, "F2": {"Vzz_1e21_V_per_m2": 0.82, "asymmetry": 0.3}, "F3": {"Vzz_1e21_V_per_m2": -4.74, "asymmetry": 0.13}}}, "structure": {"cell": {"a": 3.974, "b": 5.644, "c": 7.902}, "sites": [["K", "1a", 0, 0, 0], ["Y", "1c", 0, 0, 0.5], ["Hg", "2t", 0.5, 0.5, 0.2398], ["F", "2o", 0.5, 0.272, 0], ["F", "2p", 0.5, 0.2242, 0.5], ["F", "4u", 0, 0.2545, 0.2832]], "relaxed_in": "r²SCAN", "starting_structure": "a calculated one from the Alexandria database"}, "ground_state": {"method": "r²SCAN", "program": "dft", "energy_above_hull_meV_per_atom": 44, "magnetic_order": "none"}, "notes_on_the_results": {"notes": ["Where the asymmetry is near 1, Vzz's sign and axis say little."]}, "run_times": {"this_property": ["r²SCAN single point with electric field gradients (12 atoms, 210 k-points): 34 s on 4 vCPUs (Intel Xeon)."]}}